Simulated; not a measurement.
{"formula": "ThOS", "space_group": "P4/nmm", "property": "an insulator's optical gap, which is its quasiparticle gap less the exciton's binding", "method": {"name": "G₀W₀ with the Wannier–Mott model, starting from the crystal as relaxed in r²SCAN", "program": "dft", "as_run": ["Optical gap by G₀W₀, with the Wannier–Mott model in place of the Bethe–Salpeter equation, in the DFT code, from r²SCAN's states on its structure from r²SCAN. Spin–orbit coupling, phonons and the ions' screening are left out. G₀W₀'s gap includes the effect of the self-energy's off-diagonal terms."], "by_quantity": ["optical gap: G₀W₀ and the Wannier–Mott model, for the lowest exciton, which may be dark or indirect; with the binding by the Wannier–Mott model"], "in_general": "The lowest singlet exciton's binding energy is taken off G₀W₀'s gap from r²SCAN. Spin–orbit coupling, phonons and the ions' screening are left out. The result missed 45 measured optical gaps above 3 eV by 0.4 eV on average, against HSE06's 0.8. It averaged 0.3 eV too low above 5 eV. Those tests extrapolated the basis, where this calculation takes the DFT code's correction for it, and their errors needn't hold where compact d or f levels form a band edge. None of these tests had the self-energy's off-diagonal terms. The DFT code calculates the quasiparticle levels and solves the equation. Our own scripts extrapolate both in k-points, apply the DFT code's correction for the incomplete basis and the effect of its off-diagonal terms, subtract the binding from the gap, and use the Wannier–Mott formula for an exciton that is too wide.", "caveats": ["No parameter was fitted to measurement, but r²SCAN is G₀W₀'s usual start here because it came nearest to measured gaps in tests, which may have included this crystal."]}, "caution": "Some of these results are doubtful; see the notes after them.", "structure": {"origin_choice": 2, "cell": {"a": 3.977, "c": 6.772}, "sites": [["Th", "2c", 0.25, 0.25, 0.1995], ["O", "2a", 0.75, 0.25, 0], ["S", "2c", 0.25, 0.25, 0.6393]], "relaxed_in": "r²SCAN", "starting_structure": "a measured one from the Crystallography Open Database"}, "values": {"optical_gap_by_G₀W₀_and_the_Wannier–Mott_model_in_eV": "2.38 (with the binding by the Wannier–Mott model)", "energy_of_the_lowest_direct_exciton_by_G₀W₀_and_the_Wannier–Mott_model_in_eV": 2.38, "excess_of_the_least_direct_gap_over_the_band_gap_by_G₀W₀_before_the_exciton_in_eV": 0, "binding_energy_of_the_exciton_that_the_optical_gap_counts_in_eV": "0.07 (by the Wannier–Mott model)", "band_gap_by_G₀W₀_before_the_exciton_in_eV": 2.45, "is_found_to_have_a_dark_or_weak_lowest_exciton_with_no_bright_line_within_0.4_eV_(counted_as_no_if_its_brightness_isn't_calculated)": false}, "notes_on_the_results": {"notes": ["Optical gap by G₀W₀, with the Wannier–Mott model in place of the Bethe–Salpeter equation, in the DFT code, from r²SCAN's states on its structure from r²SCAN. Spin–orbit coupling, phonons and the ions' screening are left out. G₀W₀'s gap includes the effect of the self-energy's off-diagonal terms.", "Band gap by G₀W₀: 2.45 eV, direct, at Γ. The band gap includes +0.19 eV from the DFT code's correction for its incomplete basis, and −0.07 eV from the self-energy's off-diagonal terms, which let the bands mix. The exciton's binding energy is calculated without either.", "The exciton is too wide for the equation's k-meshes, so its binding there isn't settled. The Wannier–Mott model stands in, with r²SCAN's masses and an electronic permittivity of 6.70 by perturbation theory. It gives a binding energy of 0.07 eV. The exciton's brightness isn't calculated.", "Optical gap: 2.38 eV, with a numerical error of about 0.26 eV. That error's share from the basis isn't measured for this crystal, but is taken as 40% of G₀W₀'s correction for it, and at least 0.25 eV.", "r²SCAN can mix the empty f levels of Th with the d levels, which the off-diagonal terms can undo. Any remark on the bands' order is for the states before they mix.", "The compact f levels of Th converge very slowly with the basis in GW, so where they form a band edge, the gap rests on the DFT code's correction for that basis, and may be off by a few tenths of an eV. Spin–orbit coupling narrows r²SCAN's gap by 0.12 eV, which isn't included.", "The self-energy's off-diagonal terms, which G₀W₀ usually leaves out, are included here. They change its band gap by −0.07 eV, and that figure may be off by an amount that isn't measured for this crystal. But for Th their effect is less sure, and may be overstated."], "on_the_method": {"caveats": ["The exciton is too wide for the equation's k-meshes, so its binding there isn't settled. The Wannier–Mott model stands in, with r²SCAN's masses and an electronic permittivity of 6.70 by perturbation theory. It gives a binding energy of 0.07 eV.", "The compact f levels of Th converge very slowly with the basis in GW, so where they form a band edge, the gap rests on the DFT code's correction for that basis, and may be off by a few tenths of an eV.", "The self-energy's off-diagonal terms, which G₀W₀ usually leaves out, are included here. They change its band gap by −0.07 eV, and that figure may be off by an amount that isn't measured for this crystal. But for Th their effect is less sure, and may be overstated."], "uncertainty_of_the_calculation": {"optical gap": "0.26 eV"}}}, "run_times": {"this_calculation": ["G₀W₀@r²SCAN quasiparticle energies with their ground state, 2 runs (6 atoms, 267 bands, 100 eV screening cutoff): 10 s (18 k-points) and 58 s (75 k-points) on 4 vCPUs.", "G₀W₀@r²SCAN quasiparticle energies without the basis correction, with their ground state (6 atoms, 75 k-points, 267 bands, 100 eV screening cutoff): 22 s on 4 vCPUs (Intel Xeon).", "G₀W₀@r²SCAN quasiparticle energies with the basis correction, with their ground state (6 atoms, 75 k-points, 193 bands, 100 eV screening cutoff): 23 s on 4 vCPUs (Intel Xeon).", "G₀W₀@r²SCAN quasiparticle energies with the basis correction and off-diagonal terms, with their ground state (6 atoms, 75 k-points, 245 bands, 100 eV screening cutoff): 89 s on 16 vCPUs (Intel Xeon).", "r²SCAN single point with band energies, 3 runs (6 atoms): from 3 s (96 k-points, bands at 15 k-points) to 13 s (384 k-points, bands at 53 k-points) on 4 vCPUs (AMD EPYC), summing to 22 s.", "r²SCAN DFPT permittivity and Born charges with their ground state (6 atoms, 192 k-points, 384-point k-mesh for the field's response in a reduced basis, 864-point k-mesh for the sum of the electric susceptibility): 76 s on 4 vCPUs (AMD EPYC).", "BSE@r²SCAN singlet and triplet excitons with their ground state and RPA screening, 4 runs (6 atoms, 3 valence and 1 conduction band, 86 empty bands in the screening, 50 eV screening cutoff): from 12 s (75 k-points) to 21 min (864 k-points) on 16 vCPUs, summing to 23 min.", "r²SCAN+SOC single point with band energies (6 atoms, 96 k-points, with a search for the band edges over many further k-points): 4 s on 16 vCPUs (AMD EPYC).", "Together these used 6.8 vCPU-hours."]}}